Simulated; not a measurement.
{"formula": "TlPb2InF8", "space_group": "P2/m", "property": "relaxed structure and formation energy", "method": {"name": "r²SCAN", "program": "dft", "known_error": "On oxides and halides in our tests, it missed measured formation enthalpies by 0.07 eV per atom and volumes by 1% on average. Its competing phases and elements may have used any of our builds. Put on one zero, their energies agreed within 0.13 meV per atom in nine of ten, but about one magnetic run in fifty ended in another state."}, "notes": ["A learned potential took the relaxation's first steps, and DFT finished it. No distortion of lower symmetry was looked for, except any that an order of spins or orbitals brings, so the crystal may be unstable against one.", "The values with spin–orbit coupling rest on a further run, with no atom moved. All the others leave it out. In our tests on four compounds of Pb, formation energies lay 0.12 eV per atom below measured enthalpies on average without the coupling, and 0.03 below with it.", "The hull is built from a list of measured and predicted phases of these elements, in the same method. Most of those were relaxed by a learned potential and then loosely by DFT, which in a few left the potential's cell as it was.", "Without spin–orbit coupling, which lowers free atoms of Tl, Pb, Bi and Po, the cohesive energy is too high.", "A label such as F1 counts that element's sites, in the structure's order.", "Our list of phases has no other structure of this formula, so none was compared.", "Without spin–orbit coupling, the gap in r²SCAN of a halide of Tl or Pb is typically about 10% too narrow.", "With spin–orbit coupling a gap in r²SCAN is usually too narrow, so it needn't be nearer the real one than the gap without."], "structure": {"cell": {"a": 4.338, "b": 8.113, "c": 5.766, "beta": 97.55}, "sites": [["Tl", "1a", 0, 0, 0], ["Pb", "2l", 0.5, 0.2524, 0.5], ["In", "1b", 0, 0.5, 0], ["F", "2m", 0.4467, 0, 0.7172], ["F", "2n", 0.4349, 0.5, 0.2103], ["F", "4o", 0.0457, 0.3055, 0.7593]], "relaxed_in": "r²SCAN", "before_relaxation": {"source": "a calculated one from the Alexandria database", "space_group": "P2/m", "cell": {"a": 4.434, "b": 8.197, "c": 5.843, "beta": 97.26}, "sites": [["Tl", "1a", 0, 0, 0], ["Pb", "2l", 0.5, 0.2523, 0.5], ["In", "1b", 0, 0.5, 0], ["F", "2m", 0.4566, 0, 0.7193], ["F", "2n", 0.4295, 0.5, 0.2119], ["F", "4o", 0.0472, 0.3049, 0.7587]]}}, "values": {"formation_energy_eV_per_atom": -2.503, "energy_above_hull_meV_per_atom": 58, "cohesive_energy_eV_per_atom": 3.93, "band_gap_eV": 3.59, "gap_is_direct": false, "least_direct_gap_eV": 3.76, "density_g_per_cm3": 7.31, "volume_Å3_per_atom": 16.76, "magnetic_order": "none", "formation_energy_with_spin_orbit_eV_per_atom": -2.422, "band_gap_with_spin_orbit_eV": 3.42, "least_direct_gap_with_spin_orbit_eV": 3.53, "dimensions_of_bonding": 3, "is_polar": false, "nearest_neighbours_Å": {"In–F": 2.1, "Pb–F": 2.43, "Tl–F": 2.69}, "neighbours": {"Tl": "8 F (2 at 2.69, 2 at 2.72 and 4 at 2.86 Å) [distorted TlF₈ cube]", "Pb": "8 F (2 at 2.43, 2 at 2.60 and 4 at 2.66 Å) [distorted PbF₈ cube]", "In": "6 F (2 at 2.10 and 4 at 2.13 Å) [InF₆ octahedron, angles 77 to 103°]", "F1": "2 Pb at 2.43 Å (115° apart) and 2 Tl at 2.69 and 2.72 Å", "F2": "1 In at 2.10 Å and 2 Pb at 2.60 Å", "F3": "1 In at 2.13 Å, 2 Pb at 2.66 Å and 1 Tl at 2.86 Å"}, "shortest_distances_of_other_pairs_Å": {"Pb–In": 3.93, "Tl–Pb": 3.95}, "lowest_mixture_of_other_formulas": [{"formula": "Pb2InF7", "space_group": "P2_1/c", "share_of_atoms": 0.417, "formation_energy_eV_per_atom": -2.689, "structure_is_from": "the Materials Project"}, {"formula": "Tl2InF5", "space_group": "C2/c", "share_of_atoms": 0.333, "formation_energy_eV_per_atom": -2.404, "structure_is_by_analogy": true}, {"formula": "PbF2", "space_group": "Fm-3m", "share_of_atoms": 0.25, "formation_energy_eV_per_atom": -2.557, "structure_is_from": "the Materials Project"}], "energy_above_that_mixture_meV_per_atom": 58}, "notes_on_the_results": {"notes": ["Through its 8 F, Tl shares edges with 2 Tl, 8 Pb and 2 In. Through its 8 F, Pb shares edges with 4 Tl, 4 Pb and 2 In, and corners with 2 In. Through its 6 F, In shares edges with 2 Tl and 4 Pb, and corners with 4 Pb.", "The formation energy is relative to hcp Tl, fcc Pb, tetragonal In and F₂ molecules.", "No moments survive from a start with parallel spins.", "The band gap is indirect, from the zone-boundary point k = (0.5, 0.5, −0.5) to the zone-boundary point k = (0, 0.5, 0.5). The least direct gap lies at the zone-boundary point k = (0.5, 0.5, 0). Here k is in the reciprocal axes of the conventional cell."]}, "run_times": {"relaxation_and_ground_state": ["The learned potential PET-MAD, first guess at the structure, which DFT may not use (12 atoms): 10 s on 4 vCPUs (AMD EPYC).", "r²SCAN single point, 2 runs (12 atoms): 9 s (36 k-points) and 13 s (48 k-points, spin-polarised) on 4 vCPUs (Intel Xeon).", "r²SCAN relaxation (12 atoms, 48 k-points, 6 steps): 16 s on 4 vCPUs (Intel Xeon).", "r²SCAN relaxation (12 atoms, 216 k-points, 2 steps): 9 s on 16 vCPUs (Intel Xeon).", "r²SCAN single point with band energies (12 atoms, 48 k-points, bands at 125 k-points): 13 s on 16 vCPUs (Intel Xeon).", "r²SCAN single point with band energies, 2 runs (12 atoms, 48 k-points): 10 s (bands at 24 k-points) and 15 s (bands at 51 k-points) on 4 vCPUs (Intel Xeon).", "r²SCAN+SOC single point with band energies, 2 runs (12 atoms, 36 k-points): 8 s (bands at 12 k-points) and 14 s (with a search for the band edges over many further k-points) on 16 vCPUs (Intel Xeon).", "Together these used 17 vCPU-minutes."]}}